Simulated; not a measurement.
{"subject": "A step of wet etching: the Ga–P bond of GaCl₂(H₂O)–PH₂, attacked in water by HBr, with 3 further water molecules", "context": "The cluster is a free molecule that stands for one site of GaP, with no lattice to hold it. A metal starts with at most four neighbours here, fewer than it has in many solids, and so may react far more easily than its film. Its levels include its uptake of water, which is taken to be fast, so they aren't like for like with a nonmetal's. It can take up only the case's own few waters, which it shares with any second metal, so it may still have too few. The etchant is met in hydrobromic acid. Clusters and etchants are crossed systematically, so this needn't be a workable etch, and one step's rate isn't a film's etch rate.", "cluster_smiles": "[OH2]->[Ga:1]([Cl])([Cl])[PH2:2]", "etchant_smiles": "[BrH:3]", "numbered_atoms": "1 is the centre, 2 leaves it, and 3 or an atom like it attacks. Protons on N, O, S and halogens are free to move, so the names are of the starting forms.", "total_charge": 0, "method": {"search": "A learned potential (OrbMol-v2), with a correction for the solvent that we fitted to DFT, searched at random for the complexes, intermediates and saddles, with protons passing directly or by way of the other molecules. It kept only paths on which the named etchant breaks the named bond, though a water may bind the centre too, and which leave the cluster's other bonds whole. So an attack by another of the molecules, on another bond or on a capping group may be faster. Most of that search ran on a quicker network that we taught to copy the potential, which then refined the lowest. A second search tried more of the waters on each metal, and other ways of sharing them and their protons, at the minima and saddles of the likelier paths, and a third did so again at those that then seemed to decide the barrier. DFT converged those that seemed clearly lower, and ωB97M-V chose among them. B3LYP-D4 binds each of a metal's ligands about 10 kJ/mol more weakly than ωB97M-V. That, and its liking for H₃O⁺, were then allowed for in choosing those forms, the paths and the side wells. All structures are closed shells, so no path by way of radicals, or of the solid's own electrons and holes, was searched.", "structures_and_vibrations": "B3LYP-D4 in PySCF, in a C-PCM continuum of water with SMD's radii (but at least 2 Å for metals), then converged the lowest candidates, followed each saddle downhill to both its ends by relaxations in short steps, and gave the vibrations, by differences of its forces. Its basis is def2-SVP on H to F, and def2-TZVP on heavier atoms without the main groups' f functions, with diffuse functions on N, chalcogens and halogens. Every structure, vibration and energy here is from DFT or beyond. ", "energies": "Final energies are single points by PySCF, in the def2-TZVPD basis with density fitting, in SMD's continuum of water at 25 °C, with SMD18's radii for Br and I and at least 2 Å for each metal. Elements past Kr have def2's scalar-relativistic core potentials, and there is no other relativity, no spin–orbit coupling and no counterpoise correction. The second continuum is C-PCM, with 1.2 times the van der Waals radii (1.32 Å for H, and at least 2.4 Å for metals) and no surface tensions. The values in a vacuum are on the same structures. There most ions with two or more negative charges don't bind their last electrons, which only the basis holds in. CCSD(T) is a composite estimate of its basis limit in a vacuum, with ωB97M-V's solvation energy added: Hartree–Fock in quadruple zeta, MP2's correlation extrapolated from triple and quadruple zeta (both by PySCF), and Psi4's DLPNO-CCSD(T) less its local MP2 in triple zeta, with its normal cut-offs, but for a tight one on pairs and looser ones on triples. The bases are jun-cc-pV(n+d)Z for H, B to F and Al to Cl, cc-pwCVnZ for the d block, and aug-cc-pwCVnZ less its highest diffuse shell for the heavier p block, with core potentials from Cu on. The d block's outer cores and the heavier p block's d shells are correlated, and other cores are frozen. On 14 small reactions of ours, the local approximation was 0.014 eV (0.6% of their mean size) from canonical CCSD(T) on average, and at most 0.04 eV (3%), and bound every complex a little too weakly.", "charges_and_bond_orders": "Charges, Wiberg's bond orders (both in intrinsic atomic orbitals) and frontier levels are ωB97M-V's in SMD. Atoms are numbered by their lines in that point's own structure, and angles are in degrees.", "free_energies": "A free energy adds to each method's energy the zero-point and thermal terms of a rigid rotor and harmonic oscillator, with Grimme's free-rotor entropy for soft modes, at 1 mol/L. Each state is the lowest arrangement that was found for it, with no symmetry number or entropy of conformers, so values are for one bond. Changes of conformer and of hydrogen bonds, the moves of protons away from an intermediate's centre or within the reactants' and products' complexes, and a metal's uptake of water are all taken to be fast.", "barriers_and_rates": "The barrier is the largest rise in free energy along the path, from the separate reactants, their complex, or any intermediate that is reached before that rise's top. B3LYP-D4, with estimated thermal terms, judges which minima off the path are so reached. But where such a minimum seemed deep enough to raise the barrier, and its way in lay within about 30 kJ/mol of that top, ωB97M-V at 25 °C settles it for all methods. Every method's barrier is along the path that is lowest by ωB97M-V, which needn't be its own lowest. Rates are Eyring's, with no tunnelling or recrossing. The continuum is that of pure water at 25 °C at every temperature, which is a rough stand-in for a hot or concentrated bath, and its own entropy is counted in the energy. Bringing molecules together costs a gas's entropy here, so a barrier from the separate reactants probably grows too fast with temperature, by roughly 15 kJ/mol in 100 K, and these rates give no reliable activation energy."}, "known_errors": "These calculations missed their check against measurements, in every method. On 31 measured rates of molecules in water, ωB97M-V's barriers are 13 kJ/mol (17%) off on average, which is over a hundredfold in rate. It orders 49 of 53 clearly different pairs of molecules' rates rightly, but its differences are about as far off as the measured ones are large. Against 19 etch rates of Si, Ge and their compounds, each taken as one site's barrier, it's 27 kJ/mol (30%) off, and orders only 16 of 21 clear pairs rightly, so it doesn't predict selectivities. Its 22 activation energies are 30 kJ/mol (51%) too low on average. No molecule tested an oxidation, fluoride's attack on Si, or any bond of Si or Ge but Si–O, and nothing tested HfO₂, ZrO₂, a low-k film or any III–V compound but AlN. For metals, ωB97M-V's barriers are 15 kJ/mol (29%) too low on average for eight exchanges on dissolved Al and Ga. Against nine etch rates of metals' oxides they are 44 (54%) too low, and order only 8 of 14 clear pairs rightly. In our own tests, three new searches in place of the one, with an earlier and less thorough way of following them up, moved 102 barriers by 4 kJ/mol (6%) on average, 13 of them by over 10, and by at most 26. Converging and vibrating the structures again in a triple-zeta basis on every atom moved 21 smaller cases' barriers by 1.2 kJ/mol (1.4%) on average, and by at most 4. The forces leave out the grid's response. Adding it, on a finer grid, moved 34 structures' free energies by 0.3 kJ/mol on average (0.4% of a typical barrier), and by at most 3.", "separate_reactants": {"about": "The zero of every level is the cluster alone at 1 mol/L, and the etchant together with its waters at 1 mol/L, each in the continuum. That leaves out the coming together of Br⁻ and H₃O⁺ from a dilute bath, whose free energy is +25 kJ/mol by ωB97M-V at 1 mol/L, from three waters round each. Its metal has taken up no more water there, so the other levels include any that it then binds.", "cluster": {"centre": "Ga2", "centre's_charge": 0.8, "centre's_neighbours": [{"atoms": "Ga2–P3", "group": "PH₂, which leaves", "length_ang": 2.327, "bond_order": 0.96, "charge": -0.18}, {"atoms": "Ga2–O1", "group": "OH₂", "length_ang": 2.049, "bond_order": 0.36, "charge": -0.67, "hydrogen_bonds_accepted": 0, "angle_from_the_leaving_atom": 113}, {"atoms": "Ga2–Cl4", "group": "Cl", "length_ang": 2.227, "bond_order": 0.82, "charge": -0.43, "hydrogen_bonds_accepted": 0, "angle_from_the_leaving_atom": 118}, {"atoms": "Ga2–Cl5", "group": "Cl", "length_ang": 2.227, "bond_order": 0.81, "charge": -0.44, "hydrogen_bonds_accepted": 0, "angle_from_the_leaving_atom": 118}], "highest_filled_eV": -9.37, "lowest_empty_eV": 0.41}, "etchant_with_its_waters": {"molecules": "Br⁻ + H₃O⁺ + 2 H₂O", "highest_filled_eV": -9.061}}, "mechanism": "binding first: the metal takes a new group, beside its waters or in place of one, and the bond breaks afterwards", "lowest_path_found": [{"point": "the reactants' complex", "molecules": "GaH₄POCl₂ + Br⁻ + H₃O⁺ + 2 H₂O", "free_energy_at_25_C_kJ_per_mol": {"ωB97M-V": 13.3, "PBE0-D3(BJ)": 6.2, "r²SCAN-D4": 10.2, "LC-ωPBE-D3(BJ)": 9.0, "ωB97M-V in C-PCM": 10.4}, "energy_without_thermal_terms_by_ωB97M-V_kJ_per_mol": -44.8, "centre": "Ga2", "centre's_charge": 0.8, "centre's_neighbours": [{"atoms": "Ga2–P5", "group": "PH₂, which leaves", "length_ang": 2.333, "bond_order": 0.93, "charge": -0.19}, {"atoms": "Ga2–O1", "group": "OH₂", "length_ang": 1.99, "bond_order": 0.41, "charge": -0.7, "hydrogen_bonds_accepted": 0, "angle_from_the_leaving_atom": 110}, {"atoms": "Ga2–Cl3", "group": "Cl", "length_ang": 2.232, "bond_order": 0.8, "charge": -0.44, "hydrogen_bonds_accepted": 0, "angle_from_the_leaving_atom": 119}, {"atoms": "Ga2–Cl4", "group": "Cl", "length_ang": 2.23, "bond_order": 0.81, "charge": -0.44, "hydrogen_bonds_accepted": 0, "angle_from_the_leaving_atom": 116}]}, {"point": "saddle 1", "what": "Between the two ends of its descents, H18 moves from O8 to P5.", "unstable_mode_per_cm": "1092i", "that_mode_mostly_changes": ["O8–H18", "P5–H18"], "free_energy_at_25_C_kJ_per_mol": {"ωB97M-V": 43.0, "PBE0-D3(BJ)": 26.5, "r²SCAN-D4": 26.2, "LC-ωPBE-D3(BJ)": 26.6, "ωB97M-V in C-PCM": 38.9}, "energy_without_thermal_terms_by_ωB97M-V_kJ_per_mol": -3.0, "centre": "Ga2", "centre's_charge": 0.85, "centre's_neighbours": [{"atoms": "Ga2–P5", "group": "PH₃, which leaves", "length_ang": 2.348, "bond_order": 0.81, "charge": 0.03}, {"atoms": "Ga2–O1", "group": "OH₂", "length_ang": 1.94, "bond_order": 0.46, "charge": -0.72, "hydrogen_bonds_accepted": 0, "angle_from_the_leaving_atom": 108}, {"atoms": "Ga2–Cl3", "group": "Cl", "length_ang": 2.213, "bond_order": 0.84, "charge": -0.42, "hydrogen_bonds_accepted": 0, "angle_from_the_leaving_atom": 113}, {"atoms": "Ga2–Cl4", "group": "Cl", "length_ang": 2.213, "bond_order": 0.84, "charge": -0.42, "hydrogen_bonds_accepted": 0, "angle_from_the_leaving_atom": 116}], "other_changing_bonds": [{"atoms": "P5–H18", "length_ang": 1.674, "bond_order": 0.55}, {"atoms": "O8–H18", "length_ang": 1.266, "bond_order": 0.37}]}, {"point": "intermediate 1", "what": "an intermediate with the bond whole, and no new group other than water on the metal", "molecules": "GaH₉PO₃Cl₂⁺ + Br⁻ + H₂O", "free_energy_at_25_C_kJ_per_mol": {"ωB97M-V": -5.2, "PBE0-D3(BJ)": 6.3, "r²SCAN-D4": -4.2, "LC-ωPBE-D3(BJ)": -9.4, "ωB97M-V in C-PCM": -18.3}, "energy_without_thermal_terms_by_ωB97M-V_kJ_per_mol": -63.3, "centre": "Ga2", "centre's_charge": 0.89, "centre's_neighbours": [{"atoms": "Ga2–P5", "group": "PH₃, which leaves", "length_ang": 2.49, "bond_order": 0.59, "charge": 0.3}, {"atoms": "Ga2–Cl3", "group": "Cl", "length_ang": 2.306, "bond_order": 0.69, "charge": -0.5, "hydrogen_bonds_accepted": 0, "angle_from_the_leaving_atom": 91}, {"atoms": "Ga2–Cl4", "group": "Cl", "length_ang": 2.307, "bond_order": 0.7, "charge": -0.49, "hydrogen_bonds_accepted": 0, "angle_from_the_leaving_atom": 94}, {"atoms": "Ga2–O7", "group": "OH₂", "length_ang": 2.033, "bond_order": 0.38, "charge": -0.69, "hydrogen_bonds_accepted": 0, "angle_from_the_leaving_atom": 171}, {"atoms": "Ga2–O8", "group": "OH₂", "length_ang": 2.103, "bond_order": 0.33, "charge": -0.69, "hydrogen_bonds_accepted": 0, "angle_from_the_leaving_atom": 88}, {"atoms": "Ga2–O9", "group": "OH₂", "length_ang": 2.127, "bond_order": 0.32, "charge": -0.69, "hydrogen_bonds_accepted": 0, "angle_from_the_leaving_atom": 86}]}, {"point": "saddle 2", "what": "Between the two ends of its descents, Ga2–Br6 forms.", "unstable_mode_per_cm": "36i", "that_mode_mostly_changes": ["Ga2–Br6"], "free_energy_at_25_C_kJ_per_mol": {"ωB97M-V": 15.5, "PBE0-D3(BJ)": 15.7, "r²SCAN-D4": 15.5, "LC-ωPBE-D3(BJ)": 5.0, "ωB97M-V in C-PCM": 4.4}, "energy_without_thermal_terms_by_ωB97M-V_kJ_per_mol": -33.7, "centre": "Ga2", "centre's_charge": 0.76, "centre's_neighbours": [{"atoms": "Ga2–P5", "group": "PH₃, which leaves", "length_ang": 2.435, "bond_order": 0.67, "charge": 0.33}, {"atoms": "Ga2–O1", "group": "OH₂", "length_ang": 1.956, "bond_order": 0.46, "charge": -0.71, "hydrogen_bonds_accepted": 0, "angle_from_the_leaving_atom": 137}, {"atoms": "Ga2–Cl3", "group": "Cl", "length_ang": 2.315, "bond_order": 0.67, "charge": -0.51, "hydrogen_bonds_accepted": 0, "angle_from_the_leaving_atom": 90}, {"atoms": "Ga2–Cl4", "group": "Cl", "length_ang": 2.215, "bond_order": 0.83, "charge": -0.41, "hydrogen_bonds_accepted": 0, "angle_from_the_leaving_atom": 113}, {"atoms": "Ga2–Br6", "group": "Br", "length_ang": 2.716, "bond_order": 0.48, "charge": -0.55, "hydrogen_bonds_accepted": 1, "angle_from_the_leaving_atom": 80}]}, {"point": "intermediate 2", "what": "an intermediate with the bond whole, and a new group other than water on the metal", "molecules": "GaH₅POBrCl₂ + 3 H₂O", "free_energy_at_25_C_kJ_per_mol": {"ωB97M-V": -10.2, "PBE0-D3(BJ)": -5.8, "r²SCAN-D4": -7.4, "LC-ωPBE-D3(BJ)": -18.1, "ωB97M-V in C-PCM": -22.8}, "energy_without_thermal_terms_by_ωB97M-V_kJ_per_mol": -60.2, "centre": "Ga2", "centre's_charge": 0.7, "centre's_neighbours": [{"atoms": "Ga2–P5", "group": "PH₃, which leaves", "length_ang": 2.588, "bond_order": 0.51, "charge": 0.27}, {"atoms": "Ga2–O1", "group": "OH₂", "length_ang": 2.046, "bond_order": 0.37, "charge": -0.71, "hydrogen_bonds_accepted": 0, "angle_from_the_leaving_atom": 177}, {"atoms": "Ga2–Cl3", "group": "Cl", "length_ang": 2.251, "bond_order": 0.75, "charge": -0.45, "hydrogen_bonds_accepted": 0, "angle_from_the_leaving_atom": 89}, {"atoms": "Ga2–Cl4", "group": "Cl", "length_ang": 2.251, "bond_order": 0.75, "charge": -0.45, "hydrogen_bonds_accepted": 0, "angle_from_the_leaving_atom": 89}, {"atoms": "Ga2–Br6", "group": "Br", "length_ang": 2.41, "bond_order": 0.79, "charge": -0.4, "hydrogen_bonds_accepted": 0, "angle_from_the_leaving_atom": 89}]}, {"point": "saddle 3", "what": "Between the two ends of its descents, Ga2–P5 breaks.", "unstable_mode_per_cm": "73i", "that_mode_mostly_changes": ["Ga2–P5"], "free_energy_at_25_C_kJ_per_mol": {"ωB97M-V": -15.3, "PBE0-D3(BJ)": -6.6, "r²SCAN-D4": -7.3, "LC-ωPBE-D3(BJ)": -19.0, "ωB97M-V in C-PCM": -26.2}, "energy_without_thermal_terms_by_ωB97M-V_kJ_per_mol": -59.7, "note": "By ωB97M-V, with the thermal terms, it lies under a neighbouring minimum, and so is no barrier from that side.", "centre": "Ga2", "centre's_charge": 0.76, "centre's_neighbours": [{"atoms": "Ga2–P5", "group": "PH₃, which leaves", "length_ang": 3.059, "bond_order": 0.25, "charge": 0.14}, {"atoms": "Ga2–O1", "group": "OH₂", "length_ang": 1.989, "bond_order": 0.41, "charge": -0.71, "hydrogen_bonds_accepted": 0, "angle_from_the_leaving_atom": 177}, {"atoms": "Ga2–Cl3", "group": "Cl", "length_ang": 2.214, "bond_order": 0.81, "charge": -0.42, "hydrogen_bonds_accepted": 0, "angle_from_the_leaving_atom": 83}, {"atoms": "Ga2–Cl4", "group": "Cl", "length_ang": 2.214, "bond_order": 0.81, "charge": -0.42, "hydrogen_bonds_accepted": 0, "angle_from_the_leaving_atom": 83}, {"atoms": "Ga2–Br6", "group": "Br", "length_ang": 2.368, "bond_order": 0.85, "charge": -0.36, "hydrogen_bonds_accepted": 0, "angle_from_the_leaving_atom": 83}]}, {"point": "the products' complex", "molecules": "GaH₂OBrCl₂ + H₃P + 3 H₂O", "free_energy_at_25_C_kJ_per_mol": {"ωB97M-V": -28.4, "PBE0-D3(BJ)": -22.8, "r²SCAN-D4": -23.5, "LC-ωPBE-D3(BJ)": -33.5, "ωB97M-V in C-PCM": -35.1}, "energy_without_thermal_terms_by_ωB97M-V_kJ_per_mol": -74.6, "centre": "Ga2", "centre's_charge": 0.85, "centre's_neighbours": [{"atoms": "Ga2–P5", "group": "PH₃, which leaves", "length_ang": 4.473, "bond_order": 0, "charge": 0.06}, {"atoms": "Ga2–O1", "group": "OH₂", "length_ang": 1.925, "bond_order": 0.47, "charge": -0.72, "hydrogen_bonds_accepted": 0}, {"atoms": "Ga2–Cl3", "group": "Cl", "length_ang": 2.202, "bond_order": 0.84, "charge": -0.41, "hydrogen_bonds_accepted": 0}, {"atoms": "Ga2–Cl4", "group": "Cl", "length_ang": 2.204, "bond_order": 0.82, "charge": -0.42, "hydrogen_bonds_accepted": 0}, {"atoms": "Ga2–Br6", "group": "Br", "length_ang": 2.347, "bond_order": 0.89, "charge": -0.34, "hydrogen_bonds_accepted": 0}]}], "barrier": {"at_25_C_kJ_per_mol": {"ωB97M-V": 43.0, "PBE0-D3(BJ)": 26.5, "r²SCAN-D4": 26.2, "LC-ωPBE-D3(BJ)": 26.6, "ωB97M-V in C-PCM": 38.9}, "range_over_the_methods_kJ_per_mol": 16.8, "that_range_as_percent_of_ωB97M-V's_barrier": 39, "by_ωB97M-V_it_runs": "from the separate reactants to saddle 1", "its_parts_by_ωB97M-V_kJ_per_mol": {"energy_in_a_vacuum": -93.5, "the_continuum": 90.5, "zero_point_energy": -6.4, "thermal_enthalpy": 1.7, "minus_T_times_entropy": 50.7}, "the_same_rise_by_the_structures'_B3LYP-D4_kJ_per_mol": 28.2}, "rates": [{"celsius": 25, "barrier_by_ωB97M-V_kJ_per_mol": 43.0, "log10_of_the_rate_per_second_with_1_mol_per_L_of_etchant_with_its_parts_together": {"ωB97M-V": 5.3, "PBE0-D3(BJ)": 8.1, "r²SCAN-D4": 8.2, "LC-ωPBE-D3(BJ)": 8.1, "ωB97M-V in C-PCM": 6.0}}, {"celsius": 80, "barrier_by_ωB97M-V_kJ_per_mol": 53.1, "log10_of_the_rate_per_second_with_1_mol_per_L_of_etchant_with_its_parts_together": {"ωB97M-V": 5.0, "PBE0-D3(BJ)": 7.5, "r²SCAN-D4": 7.5, "LC-ωPBE-D3(BJ)": 7.4, "ωB97M-V in C-PCM": 5.6}}], "net_reaction": {"about": "That bond's reaction with the neutral reagent, between separate molecules in the continuum with no explicit water, each at 1 mol/L but for water, which is pure. Against eight measured equilibria, ωB97M-V's net reactions are 28 kJ/mol (109%) too favourable for the four in which HF replaces a borate's OH, and 6 (47%) off on average for the rest.", "smiles": "Br + [OH2]->[Ga]([PH2])([Cl])[Cl] >> P + [OH2]->[Ga]([Cl])([Cl])[Br]", "free_energy_at_25_C_kJ_per_mol": {"ωB97M-V": -75.3, "PBE0-D3(BJ)": -69.9, "r²SCAN-D4": -73.1, "LC-ωPBE-D3(BJ)": -73.7, "CCSD(T)": -72.8, "ωB97M-V in C-PCM": -71.9}, "energy_without_thermal_terms_by_ωB97M-V_kJ_per_mol": -78.2}, "other_saddles_or_held_points": {"about": "These are the structures' own B3LYP-D4 energies, with no thermal terms, above the reactants' complex. None is on the paths above.", "list": [{"between": ["the products' complex", "intermediate 1"], "is_a_saddle": true, "energy_kJ_per_mol": 33.8, "changing_bonds_ang": ["Ga–P 2.45", "Ga–Br 3.45"]}, {"between": ["the reactants' complex", "intermediate 2"], "is_a_saddle": true, "energy_kJ_per_mol": 52.8, "changing_bonds_ang": ["P–H 1.60", "O–H 1.36"]}]}, "starts_in_the_search": 10385, "series": ["GaCl₂(H₂O) bound to an element of group V, in which what changes is the group that leaves", "GaCl₂(H₂O)–PH₂ with each etchant"], "structures_ang": {"the separate cluster": ["O 1.525 0.280 0.326", "Ga -0.293 0.586 -0.569", "P -1.892 -0.969 0.095", "Cl 0.382 0.533 -2.691", "Cl -0.582 2.704 0.054", "H 1.925 -0.589 0.137", "H 1.510 0.359 1.298", "H -1.016 -2.069 -0.121", "H -1.558 -0.834 1.471"], "the reactants' complex": ["O 0.276 -0.038 -1.905", "Ga 1.586 1.277 -1.187", "Cl 1.810 2.614 -2.961", "Cl 3.397 -0.015 -1.027", "P 0.797 2.162 0.822", "Br -2.766 0.789 -1.267", "O 0.307 -2.370 -0.579", "O -0.675 -0.172 2.726", "O -1.709 -1.395 0.783", "H -0.673 0.253 -1.790", "H 0.335 -0.937 -1.472", "H 0.005 3.178 0.228", "H 1.930 2.985 1.053", "H -2.095 -0.704 0.157", "H 1.117 -2.519 -0.064", "H 0.155 -3.191 -1.078", "H -0.219 0.604 2.329", "H -1.333 0.200 3.336", "H -0.942 -1.837 0.292", "H -1.305 -0.885 1.606"], "saddle 1": ["O -0.913 -1.138 -1.262", "Ga -2.082 0.354 -0.850", "Cl -2.069 1.564 -2.703", "Cl -4.054 -0.596 -0.521", "P -1.185 1.488 1.000", "Br 2.907 -1.131 0.829", "O -0.182 -2.351 0.919", "O 1.732 1.845 1.085", "O 1.452 -0.422 -2.079", "H -0.015 -0.845 -1.636", "H -0.681 -1.679 -0.433", "H -1.916 2.689 1.085", "H -1.672 0.793 2.124", "H 1.978 2.225 1.948", "H -0.149 -3.320 0.876", "H 0.759 -2.065 0.981", "H 2.128 0.925 1.060", "H 0.473 1.713 1.069", "H 1.989 -0.585 -1.269", "H 1.499 0.537 -2.222"], "intermediate 1": ["O 0.686 -2.956 0.697", "Ga -1.008 0.608 0.035", "Cl -2.052 1.652 1.806", "Cl -2.797 0.416 -1.410", "P -0.262 2.797 -0.888", "Br 3.163 -1.004 -0.332", "O -1.304 -1.262 0.775", "O 0.759 0.591 1.175", "O 0.204 -0.274 -1.475", "H 1.507 -2.481 0.436", "H 1.549 0.103 0.822", "H -1.327 3.677 -1.152", "H 0.440 2.812 -2.108", "H 1.136 -0.511 -1.232", "H -0.521 -1.906 0.740", "H -2.055 -1.715 0.358", "H 0.629 0.281 2.087", "H 0.875 -3.323 1.575", "H -0.185 -1.084 -1.848", "H 0.564 3.578 -0.060"], "saddle 2": ["O -1.049 -0.009 1.242", "Ga -0.823 1.396 -0.099", "Cl -2.956 0.946 -0.880", "Cl -1.008 3.356 0.917", "P -0.034 1.565 -2.396", "Br 1.849 1.095 0.278", "O -0.997 -2.362 0.170", "O 1.419 -2.008 -1.033", "O 0.691 -0.064 3.232", "H -1.076 -0.946 0.839", "H -0.393 -0.027 2.004", "H 0.483 0.345 -2.860", "H -0.983 1.911 -3.374", "H 0.439 0.520 3.966", "H -1.679 -2.467 -0.512", "H -0.136 -2.318 -0.320", "H 1.018 2.469 -2.610", "H 1.682 -1.144 -0.653", "H 1.456 0.373 2.814", "H 2.095 -2.631 -0.724"], "intermediate 2": ["O -1.005 -0.644 0.423", "Ga -0.896 1.280 -0.263", "Cl -1.467 2.045 1.775", "Cl -2.454 0.801 -1.816", "P -0.883 3.724 -1.115", "Br 1.439 1.108 -0.832", "O 0.864 -1.271 2.272", "O -0.325 -2.521 -1.313", "O 1.809 -3.058 0.310", "H -0.367 -0.838 1.160", "H -0.810 -1.336 -0.281", "H 0.006 4.616 -0.482", "H -2.089 4.451 -1.031", "H 2.668 -2.756 -0.021", "H 1.434 -0.529 2.530", "H 0.567 -1.667 3.107", "H 0.508 -2.767 -0.836", "H -0.035 -2.134 -2.153", "H 1.581 -2.433 1.034", "H -0.545 3.929 -2.468"], "saddle 3": ["O -1.017 -0.798 0.473", "Ga -0.911 1.072 -0.198", "Cl -1.457 2.032 1.721", "Cl -2.450 0.830 -1.771", "P -0.889 3.963 -1.198", "Br 1.362 1.125 -0.859", "O 0.838 -1.377 2.308", "O -0.327 -2.649 -1.231", "O 1.913 -3.027 0.284", "H -0.384 -0.991 1.221", "H -0.816 -1.502 -0.230", "H 0.013 4.888 -0.615", "H -2.037 4.792 -1.138", "H 2.713 -2.613 -0.075", "H 1.355 -0.604 2.589", "H 0.570 -1.819 3.130", "H 0.545 -2.842 -0.799", "H -0.107 -2.270 -2.096", "H 1.642 -2.449 1.031", "H -0.557 4.237 -2.548"], "the products' complex": ["O 1.445 -0.787 -0.593", "Ga 1.683 0.976 -1.328", "Cl 3.856 1.155 -1.638", "Cl 0.951 2.430 0.159", "P -2.780 1.262 -1.270", "Br 0.461 1.022 -3.332", "O 2.391 -1.133 1.773", "O -0.180 -1.237 2.652", "O -1.049 -1.327 -0.021", "H 0.477 -1.036 -0.439", "H 1.507 -1.132 2.227", "H -3.146 1.248 -2.639", "H -2.159 2.534 -1.294", "H 1.901 -0.919 0.316", "H 2.847 -0.339 2.094", "H -0.512 -0.436 3.085", "H -4.035 1.719 -0.791", "H -0.600 -1.240 1.763", "H -1.433 -2.153 -0.358", "H -1.624 -0.606 -0.365"]}, "run_times": ["search by a learned potential (OrbMol-v2) plus a model of solvation, 6 runs (11 to 20 atoms): 127 to 1,590 s each on 16 vCPUs (AMD EPYC, Intel Xeon).", "convergence of saddles, with the descents to their ends, by B3LYP-D4 in C-PCM water, in PySCF, 5 runs (20 atoms): 426 to 882 s each on 8 vCPUs (AMD EPYC, Intel Xeon).", "relaxation of the lowest candidates by B3LYP-D4 in C-PCM water, in PySCF, 5 runs (20 atoms): 255 to 498 s each on 8 vCPUs (AMD EPYC).", "vibrations by B3LYP-D4 in C-PCM water, in PySCF, 8 runs (20 atoms): 614 to 874 s each on 16 vCPUs (AMD EPYC, Intel Xeon).", "def2-TZVPD single points in PySCF, in four functionals in SMD water, and in ωB97M-V also in C-PCM and a vacuum, 15 runs (2 to 20 atoms): 16 to 781 s each on 4 vCPUs (AMD EPYC, Intel Xeon).", "search by a learned potential (OrbMol-v2) plus a model of solvation, 4 runs (2 to 9 atoms): 14 to 281 s each on 4 vCPUs (AMD EPYC).", "relaxation of the lowest candidates by B3LYP-D4 in C-PCM water, in PySCF, 5 runs (2 to 11 atoms): 14 to 141 s each on 4 vCPUs (AMD EPYC).", "vibrations by B3LYP-D4 in C-PCM water, in PySCF, 5 runs (2 to 11 atoms): 7 to 290 s each on 4 vCPUs (AMD EPYC, Intel Xeon)."]}